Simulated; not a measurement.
{"formula": "Al2Te5", "space_group": "I4/m", "property": "relaxed structure and formation energy", "method": {"name": "r²SCAN+rVV10", "program": "dft", "known_error": "On compounds with a large volume per atom in our tests, it missed measured formation enthalpies by 0.06 eV per atom and volumes by 1.7% on average. Its competing phases and elements may have used any of our builds. Put on one zero, their energies agreed within 0.13 meV per atom in nine of ten, but about one magnetic run in fifty ended in another state."}, "notes": ["A learned potential took the relaxation's first steps, and DFT finished it. No distortion of lower symmetry was looked for, except any that an order of spins or orbitals brings, so the crystal may be unstable against one.", "The values with spin–orbit coupling rest on a further run, with no atom moved. All the others leave it out.", "The hull is built from a list of measured and predicted phases of these elements, in the same method. Most of those were relaxed by a learned potential and then loosely by DFT, which in a few left the potential's cell as it was.", "A label such as Te1 counts that element's sites, in the structure's order.", "The formation energy is relative to fcc Al and trigonal Te.", "The gap in r²SCAN+rVV10 is typically 20 to 30% too narrow, by our tests.", "With spin–orbit coupling a gap in r²SCAN+rVV10 is usually too narrow, so it needn't be nearer the real one than the gap without."], "values": {"formation_energy_eV_per_atom": -0.385, "energy_above_hull_meV_per_atom": 0, "cohesive_energy_eV_per_atom": 3.24, "band_gap_eV": 1.47, "gap_is_direct": false, "least_direct_gap_eV": 1.71, "density_g_per_cm3": 5.16, "volume_Å3_per_atom": 31.83, "magnetic_order": "none", "formation_energy_with_spin_orbit_eV_per_atom": -0.377, "band_gap_with_spin_orbit_eV": 1.29, "least_direct_gap_with_spin_orbit_eV": 1.58, "dimensions_of_bonding": 3, "is_polar": false, "nearest_neighbours_Å": {"Al–Te": 2.64, "Te–Te": 3.04}, "neighbours": {"Al": "4 Te at 2.64 Å [AlTe₄ tetrahedron, angles 99 to 115°]", "Te1": "4 Te at 3.04 Å", "Te2": "2 Al at 2.64 Å (81° apart) and 1 Te at 3.04 Å"}, "shortest_distances_of_other_pairs_Å": {"Al–Al": 3.44}, "lowest_mixture_of_other_formulas": [{"formula": "Al2Te3", "space_group": "P2_1/c", "share_of_atoms": 0.714, "formation_energy_eV_per_atom": -0.526, "structure_is_from": "the Materials Project"}, {"formula": "Te", "share_of_atoms": 0.286}], "energy_above_that_mixture_meV_per_atom": -9}, "structure": {"cell": {"a": 8.051, "c": 6.874}, "sites": [["Al", "4d", 0, 0.5, 0.25], ["Te", "2a", 0, 0, 0], ["Te", "8h", 0.1827, 0.3299, 0]], "relaxed_in": "r²SCAN+rVV10", "before_relaxation": {"source": "a calculated one from the Alexandria database", "space_group": "I4/m", "cell": {"a": 8.215, "c": 6.942}, "sites": [["Al", "4d", 0, 0.5, 0.25], ["Te", "2a", 0, 0, 0], ["Te", "8h", 0.1764, 0.327, 0]]}}, "notes_on_the_results": {"notes": ["Through its 4 Te, Al shares edges with 2 Al.", "Another structure of this formula, one from the Materials Project in space group C2/m, lies 1 meV per atom above the crystal, which counts as a tie, and its volume is about 2% larger.", "The relaxed crystal is itself among the listed phases, one built by analogy with a form of Ga₂Te₅.", "No moments survive from a start with parallel spins.", "The band gap is indirect, from a point near k = (0.29, 0.14, 0.18) to the zone-boundary point k = (1, 0, 0). The least direct gap lies at the zone-boundary point k = (1, 0, 0). Here k is in the reciprocal axes of the conventional cell."]}, "run_times": {"relaxation_and_ground_state": ["The learned potential PET-MAD, first guess at the structure, which DFT may not use (7 atoms): 12 s on 4 vCPUs (Intel Xeon).", "r²SCAN+rVV10 single point, 3 runs (7 atoms): from 3 s (3×3×3 k-mesh) to 10 s (192 k-points) on 4 vCPUs (AMD EPYC), summing to 20 s.", "r²SCAN+rVV10 relaxation (7 atoms, 45 k-points, 6 steps): 8 s on 4 vCPUs (AMD EPYC).", "r²SCAN+rVV10 single point with band energies, 3 runs (7 atoms, 45 k-points): from 5 s (bands at 30 k-points) to 10 s (bands at 39 k-points) on 4 vCPUs (AMD EPYC), summing to 23 s.", "r²SCAN+rVV10+SOC single point with band energies, 2 runs (7 atoms, 3×3×3 k-mesh): 6 s (bands at 10 k-points) and 8 s (with a search for the band edges over many further k-points) on 16 vCPUs (AMD EPYC).", "Together these used 7.9 vCPU-minutes."]}}